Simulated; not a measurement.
{"formula": "CeS", "space_group": "Fm-3m", "property": "magnetic ordering temperature, exchange couplings and magnons", "method": {"name": "r²SCAN linear response, with a classical Monte Carlo", "program": "The DFT code and UppASD 6.0.2"}, "notes": ["The spins are turned slightly, with all the electrons free to relax, and the energy is mapped on E = −Σ J e·e over pairs of unit vectors, so a positive J favours parallel spins.", "The response is on a k-mesh of 432 points, with 92 empty bands and a smearing of 0.1 eV.", "The Curie–Weiss temperature is much rougher than an ordering temperature, and can have the wrong sign where couplings compete.", "The remaining notes are on the crystal's structure and ground state.", "r²SCAN leaves the 4f electron of trivalent Ce at the Fermi level, which can make an insulator a metal. A partly filled 4f shell has several states in r²SCAN, and a calculation can end in one that is up to 0.1 eV per atom above the lowest.", "r²SCAN can give a metal moments that are too large, or that the real one lacks, and can choose the wrong order."], "caution": "Some of these results are doubtful; see the notes after them.", "values": {"neel_temperature_K": null}, "structure": {"cell": {"a": 5.808}, "sites": [["Ce", "4a", 0, 0, 0], ["S", "4b", 0.5, 0.5, 0.5]], "relaxed_in": "r²SCAN", "starting_structure": "a measured one from the Crystallography Open Database"}, "measured": ["The measured magnetic order is antiferromagnetic, in an fcc type II pattern, at 4.2 K, by neutron diffraction (Schobinger-Papamantellos et al., Journal of Physics C Solid State Physics, 1974).", "The measured Néel temperature is 8.4 K (quoted by Kawarasaki et al., Journal of the Physical Society of Japan, 2011).", "A real order can be non-collinear, or repeat over a longer distance than any of the few arrangements that are calculated."], "ground_state": {"method": "r²SCAN", "program": "dft", "energy_above_hull_meV_per_atom": 0, "magnetic_order": "antiferromagnetic"}, "notes_on_the_results": {"notes": ["Because of the f moments of Ce, none of the figures below is given as a value.", "In this calculation it is a metal. Its spins are Ce 1.12 μB, with what they induce around them. Spin–orbit coupling is left out, and the functional describes the f moments of Ce badly, so what follows may be far from the truth.", "The chief couplings in meV, each with the first atom's number of such neighbours and how their spins lie: Ce–Ce −1.54 (12 at 4.11 Å, 67% opposed), −0.15 (2 at 5.81 Å, opposed), +0.01 (4 at 5.81 Å, parallel), −0.13 to −0.10 (24 at 7.11 Å, 33% opposed). They are chosen by strength, number and nearness, and the strongest left out is Ce–Ce −0.18 (8 at 10.06 Å, opposed).", "All of one atom's couplings add up to: Ce +7.52 meV. In such a sum each counts as positive where it favours this order. The model fades them out between 7 and 14 Å, and each sum is of the faded ones, though the chief couplings are given whole. Pairs that the crystal's symmetry relates have different couplings in this order, which no Heisenberg model on a rigid lattice would give. The couplings are therefore averaged for all but the magnons, and then add up to: Ce +6.15 meV. In the model, parallel spins lie 14 meV per spin above this order, with the structure held.", "In the model this order is stable against every small turn, so no spiral, canting or other order lies lower.", "In a classical Monte Carlo (UppASD) it orders at 9.3 K, against 24 K in mean field. Moments this small change their size as they turn, which the model leaves out, so the temperatures may be wrong by a factor of two or more. Couplings that oppose this order cancel 58% of those that favour it. The Monte Carlo's figure is sensitive to errors in that share. The Curie–Weiss temperature is −86 K.", "Magnons, by UppASD's linear spin-wave theory without anisotropy: their band is 18 meV wide, and long waves travel at 8.9 km/s in the fastest direction and 4.9 in the slowest. The higher magnons would be broadened by the electrons' spin flips."]}, "run_times": {"this_property": ["r²SCAN single point (8 atoms, 75 k-points, spin-polarised, light settings): 13 s on 4 vCPUs (AMD EPYC).", "r²SCAN single point with exchange couplings (8 atoms, 432 k-points, spin-polarised): 7.9 min on 16 vCPUs (AMD EPYC).", "UppASD, classical Heisenberg Monte Carlo temperature scan with the model's ground state and spin waves (4 spins and 448 couplings per cell, supercells of some thousands of spins): 26 s on 16 vCPUs (AMD EPYC).", "Together these used 2.2 vCPU-hours."]}}